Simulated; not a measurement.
{"material": "A free film of monoclinic (P2₁/c) Hf0.5Zr0.5O2 with (-111) faces, 6 layers of cations thick, at its crystal's own lattice, with 2 × (H2O taken up) on each face of the cell, doped with 1 × (1 Sr for Hf and 1 O vacancy) in the cell", "series": ["A free film of monoclinic (P2₁/c) Hf0.5Zr0.5O2 with (-111) faces, 6 layers of cations thick, at its crystal's own lattice, with both faces ended alike, doped with 1 × (1 Sr for Hf and 1 O vacancy) in the cell. What changes is the ending.", "A free film of a compound in the phase monoclinic (P2₁/c) with (-111) faces, 6 layers of cations thick, at its crystal's own lattice, with 2 × (H2O taken up) on each face of the cell, doped with 1 × (1 Sr for the host's cation and 1 O vacancy) in the cell. What changes is the compound.", "A free film of monoclinic (P2₁/c) Hf0.5Zr0.5O2 with (-111) faces, 6 layers of cations thick, at its crystal's own lattice, with 2 × (H2O taken up) on each face of the cell, doped with 1 × (a dopant's neutral group) in the cell. What changes is the dopant.", "A free film of Hf0.5Zr0.5O2, 6 layers of cations thick, with 4 in each, at its crystal's own lattice, with 2 × (H2O taken up) on each face of the cell, doped with 1 × (1 Sr for Hf and 1 O vacancy) in the cell. What changes is the phase and its face."], "method": "Plane-wave PAW DFT in VASP 6.6.1, with static nuclei and a 600 eV cutoff, on a neutral periodic film of Zr12Hf11SrO51H8 with 14 Å of vacuum and a dipole correction. It was cut from the crystal's r²SCAN+rVV10 structure (indexed on a cell of 5.107, 5.209 and 5.268 Å at 90.0°, 99.2° and 90.0°), with a face of 6.726 × 7.295 Å at 63.6°. Hf and Zr fill alternate planes, which cross the film. Energies are on a 1×2 k-mesh that is shifted off Γ. Levels are on a 2×2 one with Γ, which can miss a band's edge, and so are HSE06's energies, as differences from r²SCAN+rVV10's. One-shot HSE06 is HSE06's energy and levels on r²SCAN+rVV10's orbitals, without self-consistency. There is no vibrational energy, substrate or electrode. The cell has 24 cation sites, 4 in each layer, so the dopants aren't dilute. At each depth the learned potential PET-MAD, with an electrostatic term of ours, searched their sites and surroundings, from the undoped film's r²SCAN+rVV10 structure. The dopants stay in the named layers of cations, or for an anion beside them, and anything that only balances their charge may lie about a layer further. The middle is only 2 layers under a face's, so it isn't the bulk. It is both central layers, which dopants may share, so the sign of the vacuum's step there can depend on which the search took. The faces' water and hydroxyls start as in the undoped film. Their protons may move, and their O may be replaced or taken, but they weren't otherwise searched again. A vacancy is the undoped film's site that ends empty, so one at an adsorbed water's or hydroxyl's place means that this has filled the vacancy in the lattice. A dopant may also take a Zr's place, and that Zr then takes a nearby Hf's in its layer. r²SCAN+rVV10 relaxed the lowest few, with every atom free and steps from PET-MAD, and the other functionals' values are single points on the lowest that keeps the phase, or failing that the lowest. For the solution energy the undoped film takes up 1 cation of rock-salt SrO and gives off 1 cation of monoclinic HfO2. By our own mark, a doped film keeps its phase if the bonds of the half of its cations that lie furthest from the dopants are, as vectors, within 0.16 Å of the undoped film's on average.", "known_errors": ["r²SCAN+rVV10's segregation energies, against 4 estimated from annealed surfaces (Y in ZrO2 and Al2O3, Ca in MgO and Mg in Al2O3): 143% off on average (our mark is 50%), and 3 are too large in size; 4 of 4 have the right sign. This missed our marks. Their trends across dopants, and the solution energies, are unchecked.", "The crystals' ionisation energies in HSE06, one-shot or self-consistent, against 9 from photoemission on oxides and GaN: 7% off on average (our mark is 10%), and 3 are too large in size; the changes between them are 71% off (mark 50%), and 24 of 27 go the right way. This missed our marks.", "A search with twice the effort, from another seed, found a lower form, by over 0.05 eV a cell, in 3 of 35 of the dopants' depths that keep their phase. The largest gain was 1.05 eV a cell, or 70% of their mean solution energy.", "With hydrogen on the faces, the levels depend on which of several nearly tied arrangements is lowest. In 33 of our first 94 watered films with several forms, those within 0.1 eV of each other differed by over 0.5 eV in the vacuum's step, and by up to 1.9 eV, or 30% of an ionisation energy.", "In PBEsol, Quantum ESPRESSO's energies for each area differ from VASP's by 1.1% on average, in 82 of our bare films.", "On average over the 306 of our bare Hf0.5Zr0.5O2 films that had both, one-shot HSE06 differs from self-consistent HSE06 by 0.2% in the energy for each area, +0.05 eV (+0.6%) in the ionisation energy and +0.13 eV (+2.4%) in the gap.", "A dopant's own empty level may be further off. One-shot gaps are wider than self-consistent ones by 10% in TiO2, 32% in CeO2, and within 5% of them in our other compounds that had both.", "A doped film often has several nearly tied forms, and which is lowest can change the vacuum's step by 1 eV, or as much as its whole size."], "thickness_at_the_crystal's_density_nm": 1.89, "segregation_energy_eV_per_Sr": {"about": "The film's energy with the dopants there, over that with them in its middle.", "in the top layer": {"r²SCAN+rVV10": -2.23, "r²SCAN": -2.147, "PBEsol": -1.963, "LDA": -2.099, "one-shot HSE06": -2.072, "methods_agree_on_the_sign": "yes"}, "in the second layer": {"r²SCAN+rVV10": -0.188, "r²SCAN": -0.146, "PBEsol": -0.214, "LDA": -0.303, "one-shot HSE06": -0.173, "methods_agree_on_the_sign": "yes"}}, "about_the_edges": "Against the vacuum beside each face. The film's own edges are its last filled and first empty levels, wherever in the film they lie.", "the_undoped_film's_own_edges_eV": {"r²SCAN+rVV10": {"top": {"ionisation_energy": 6.58, "electron_affinity": 2.27}, "bottom": {"ionisation_energy": 6.54, "electron_affinity": 2.23}, "gap": 4.31}, "one-shot HSE06": {"top": {"ionisation_energy": 7.31, "electron_affinity": 1.82}, "bottom": {"ionisation_energy": 7.27, "electron_affinity": 1.78}, "gap": 5.49}}, "about_the_sites": "Coordinations are Hoppe's effective ones, with their weighted bond lengths, and charges are Bader's. A vacancy's place is the undoped film's O site that is left over when the others are paired with the doped film's anions. Those often move so that two or more sites share the vacancy, and another of them, a few Å away, could then as well have been given.", "with_the_dopants": {"in the top layer": {"search": "PET-MAD relaxed 979 starts, of which 0 left the phase, and r²SCAN+rVV10 relaxed 5. Of PET-MAD's starts, 1 came from the forms that like dopants or hosts take. The others ended +0.00, +0.22, +0.23 and +0.32 eV from this one.", "r²SCAN+rVV10_change_in_the_bonds_far_from_them_A": 0.01, "that_change_in_each_layer_from_the_top_A": [0.5, 0.11, 0.04, 0.01, 0.01, 0.01], "solution_energy_eV_per_Sr": {"r²SCAN+rVV10": -0.573, "r²SCAN": -0.542, "PBEsol": -0.474, "LDA": -0.578, "one-shot HSE06": -0.513, "methods_agree_on_the_sign": "yes"}, "change_from_the_undoped_film_in_the_top's_vacuum_over_the_bottom's_eV": {"r²SCAN+rVV10": -0.76, "r²SCAN": -0.77, "PBEsol": -0.75, "LDA": -0.74}, "the_film's_own_edges_eV": {"r²SCAN+rVV10": {"top": {"ionisation_energy": 5.79, "electron_affinity": 1.49}, "bottom": {"ionisation_energy": 6.51, "electron_affinity": 2.21}, "gap": 4.3}, "one-shot HSE06": {"top": {"ionisation_energy": 6.53, "electron_affinity": 1.04}, "bottom": {"ionisation_energy": 7.25, "electron_affinity": 1.76}, "gap": 5.49}}, "r²SCAN+rVV10_sites": [{"what": "Sr", "depth_under_the_top_layer_A": -0.92, "coordination": 5.3, "bond_A": 2.524, "bader_charge_e": 1.66}, {"what": "O vacancy", "depth_under_the_top_layer_A": -2.07, "distances_to_those_before_A": [1.33]}]}, "in the second layer": {"search": "PET-MAD relaxed 870 starts, of which 0 left the phase, and r²SCAN+rVV10 relaxed 5. The others ended +0.07, +0.07, +0.24 and +0.28 eV from this one.", "r²SCAN+rVV10_change_in_the_bonds_far_from_them_A": 0.02, "that_change_in_each_layer_from_the_top_A": [0.22, 0.53, 0.1, 0.03, 0.01, 0.01], "solution_energy_eV_per_Sr": {"r²SCAN+rVV10": 1.47, "r²SCAN": 1.458, "PBEsol": 1.276, "LDA": 1.218, "one-shot HSE06": 1.387, "methods_agree_on_the_sign": "yes"}, "change_from_the_undoped_film_in_the_top's_vacuum_over_the_bottom's_eV": {"r²SCAN+rVV10": -0.64, "r²SCAN": -0.64, "PBEsol": -0.57, "LDA": -0.58}, "the_film's_own_edges_eV": {"r²SCAN+rVV10": {"top": {"ionisation_energy": 5.99, "electron_affinity": 2.04}, "bottom": {"ionisation_energy": 6.59, "electron_affinity": 2.64}, "gap": 3.95}, "one-shot HSE06": {"top": {"ionisation_energy": 6.73, "electron_affinity": 1.61}, "bottom": {"ionisation_energy": 7.33, "electron_affinity": 2.21}, "gap": 5.12}}, "r²SCAN+rVV10_sites": [{"what": "Sr", "depth_under_the_top_layer_A": 3.19, "coordination": 7.5, "bond_A": 2.469, "bader_charge_e": 1.6}, {"what": "O vacancy", "depth_under_the_top_layer_A": 2.99, "distances_to_those_before_A": [3.63]}]}, "in the middle": {"search": "PET-MAD relaxed 622 starts, of which 4 left the phase, and r²SCAN+rVV10 relaxed 3. The others ended +0.00 and +0.02 eV from this one.", "r²SCAN+rVV10_change_in_the_bonds_far_from_them_A": 0.04, "that_change_in_each_layer_from_the_top_A": [0.08, 0.16, 0.55, 0.12, 0.02, 0.01], "solution_energy_eV_per_Sr": {"r²SCAN+rVV10": 1.658, "r²SCAN": 1.604, "PBEsol": 1.49, "LDA": 1.521, "one-shot HSE06": 1.56, "methods_agree_on_the_sign": "yes"}, "change_from_the_undoped_film_in_the_top's_vacuum_over_the_bottom's_eV": {"r²SCAN+rVV10": -0.11, "r²SCAN": -0.11, "PBEsol": -0.09, "LDA": -0.1}, "the_film's_own_edges_eV": {"r²SCAN+rVV10": {"top": {"ionisation_energy": 6.53, "electron_affinity": 2.54}, "bottom": {"ionisation_energy": 6.61, "electron_affinity": 2.61}, "gap": 3.99}, "one-shot HSE06": {"top": {"ionisation_energy": 7.27, "electron_affinity": 2.1}, "bottom": {"ionisation_energy": 7.35, "electron_affinity": 2.17}, "gap": 5.18}}, "r²SCAN+rVV10_sites": [{"what": "Sr", "depth_under_the_top_layer_A": 6.43, "coordination": 6.2, "bond_A": 2.436, "bader_charge_e": 1.6}, {"what": "O vacancy", "depth_under_the_top_layer_A": 6.15, "distances_to_those_before_A": [1.66]}]}}, "r²SCAN+rVV10_structure_with_the_dopants_in_the_top_layer": {"cell_A": [[6.726, 0.0, 0.0], [3.239, 6.537, 0.0], [0.0, 0.0, 35.0]], "fractional_positions": {"H": "0.1640 0.3567 0.7999; 0.3770 0.0033 0.7759; 0.9823 0.1492 0.6987; 0.7368 0.3956 0.6837; 0.9865 0.5358 0.2230; 0.4734 0.1886 0.2068; 0.7273 0.0376 0.2059; 0.1687 0.1264 0.2001", "O": "0.1376 0.2727 0.7813; 0.4544 0.8686 0.7638; 0.3289 0.5181 0.7563; 0.8855 0.9193 0.7545; 0.8210 0.5296 0.7270; 0.0886 0.1201 0.7199; 0.4885 0.1675 0.7070; 0.0634 0.6824 0.6974; 0.4357 0.7704 0.6913; 0.7772 0.2651 0.6707; 0.1482 0.3484 0.6592; 0.7051 0.8778 0.6557; 0.3900 0.5168 0.6368; 0.1142 0.9041 0.6331; 0.7913 0.5500 0.6156; 0.3586 0.0673 0.6106; 0.7220 0.1748 0.6008; 0.0829 0.6104 0.5793; 0.4488 0.7255 0.5695; 0.0079 0.2499 0.5635; 0.6911 0.8940 0.5485; 0.4155 0.2712 0.5402; 0.0918 0.9216 0.5257; 0.6565 0.4409 0.5204; 0.0134 0.5584 0.5090; 0.3903 0.9724 0.4897; 0.7506 0.0947 0.4795; 0.3088 0.6183 0.4735; 0.9942 0.2631 0.4595; 0.7177 0.6397 0.4485; 0.3958 0.2895 0.4350; 0.9587 0.8111 0.4301; 0.3150 0.9291 0.4193; 0.6940 0.3413 0.3992; 0.0541 0.4638 0.3892; 0.6108 0.9870 0.3834; 0.2988 0.6309 0.3687; 0.0213 0.0079 0.3595; 0.6978 0.6590 0.3448; 0.2593 0.1816 0.3397; 0.6264 0.2867 0.3282; 0.9946 0.7114 0.3096; 0.3563 0.8381 0.3006; 0.9123 0.3619 0.2924; 0.5947 0.9989 0.2748; 0.3222 0.3813 0.2711; 0.0097 0.0178 0.2564; 0.5533 0.5575 0.2520; 0.9323 0.6669 0.2359; 0.2342 0.1928 0.2159; 0.6268 0.1816 0.2085", "Sr": "0.7311 0.2899 0.7609", "Hf": "0.2115 0.8037 0.7349; 0.5042 0.2109 0.6472; 0.4669 0.7611 0.6340; 0.8077 0.5872 0.5544; 0.7665 0.1358 0.5430; 0.1104 0.9543 0.4646; 0.0711 0.5035 0.4520; 0.4159 0.3224 0.3736; 0.3725 0.8752 0.3622; 0.7088 0.6948 0.2840; 0.6775 0.2468 0.2704", "Zr": "0.1676 0.3795 0.7252; 0.7012 0.8343 0.7179; 0.0335 0.6589 0.6372; 0.9989 0.2099 0.6227; 0.3377 0.0297 0.5467; 0.2926 0.5828 0.5349; 0.6373 0.4013 0.4565; 0.5953 0.9516 0.4447; 0.9399 0.7703 0.3671; 0.8995 0.3191 0.3539; 0.2346 0.1432 0.2751; 0.2015 0.6938 0.2672"}}, "run_times": ["a crystal's r²SCAN+rVV10 relaxation in VASP, with steps from PET-MAD, 2 runs (12 atoms): 255 to 473 s each on 16 vCPUs (AMD EPYC).", "a search of the faces with the learned potential PET-MAD, 4 runs (72 to 84 atoms): 281 to 829 s each on 16 vCPUs (AMD EPYC, Intel Xeon).", "a film's r²SCAN+rVV10 relaxation in VASP, with steps from PET-MAD, 17 runs (72 to 84 atoms): 932 to 1,610 s each on 16 vCPUs (AMD EPYC, Intel Xeon).", "a search of the dopants' sites with the learned potential PET-MAD, 16 runs (83 atoms): 305 to 1,837 s each on 32 vCPUs (AMD EPYC, Intel Xeon).", "a search of the dopants' sites with the learned potential PET-MAD (83 atoms): 88 s on 8 vCPUs (AMD EPYC).", "a film's single points in VASP, in r²SCAN+rVV10, r²SCAN, PBEsol and the LDA, with Bader's charges by critic2, 4 runs (83 to 84 atoms): 1,800 to 2,263 s each on 16 vCPUs (AMD EPYC, Intel Xeon).", "a film's one-shot HSE06 single point in VASP, after one in r²SCAN+rVV10, 4 runs (83 to 84 atoms): 1,514 to 2,044 s each on 32 vCPUs (AMD EPYC, Intel Xeon).", "a crystal's single points in VASP, in r²SCAN+rVV10, r²SCAN, PBEsol and the LDA, with Bader's charges by critic2, 2 runs (2 to 12 atoms): 99 to 233 s each on 8 vCPUs (AMD EPYC).", "a crystal's one-shot HSE06 single point in VASP, after one in r²SCAN+rVV10, 3 runs (2 to 12 atoms): 41 to 269 s each on 8 vCPUs (AMD EPYC).", "a crystal's r²SCAN+rVV10 relaxation in VASP, with steps from PET-MAD (2 atoms): 77 s on 8 vCPUs (AMD EPYC).", "a crystal's single points in VASP, in r²SCAN+rVV10, r²SCAN, PBEsol and the LDA, with Bader's charges by critic2 (12 atoms): 176 s on 16 vCPUs (AMD EPYC)."]}